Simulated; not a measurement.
{"formula": "MgIrAs", "space_group": "Pnma", "property": "plasma frequency and Fermi velocity", "method": {"name": "r²SCAN", "program": "The DFT code and BoltzTraP2 26.3.1", "known_error": "In our tests on 28 metals, its plasma frequencies missed the measured ones by 13% in the median and were mostly too high, most of all in the magnets Fe and FeSn, at 1.7 and 2.6 times the measured."}, "notes": ["BoltzTraP2 interpolated the bands from 440 irreducible k-points. The sums over the Fermi surface are at 300 K, without spin–orbit coupling. The plasma frequency is Drude's, unscreened. All electrons are taken to have one mean free path λ, which isn't calculated. Correlations that make electrons heavier are left out."], "values": {"plasma_frequency_eV": 3.04, "rms_fermi_velocity_1e5_m_per_s": 4.25, "resistivity_times_mean_free_path_1e-16_ohm_m2": 24.1, "lowest_plasma_frequency_eV": 2.47, "highest_plasma_frequency_eV": 3.39, "resistivity_times_mean_free_path_along_best_axis_1e-16_ohm_m2": 19.5, "resistivity_times_mean_free_path_along_worst_axis_1e-16_ohm_m2": 34.0}, "structure": {"cell": {"a": 6.517, "b": 4.144, "c": 7.289}, "sites": [["Mg", "4c", 0.0173, 0.25, 0.175], ["Ir", "4c", 0.1589, 0.25, 0.5519], ["As", "4c", 0.2864, 0.25, 0.8706]], "relaxed_in": "r²SCAN", "starting_structure": "a calculated one from the Alexandria database"}, "ground_state": {"method": "r²SCAN", "program": "dft", "energy_above_hull_meV_per_atom": 92, "magnetic_order": "none"}, "notes_on_the_results": {"notes": ["The plasma frequency is 3.39 eV along b, 3.18 along c and 2.47 along a, with a root mean square of 3.04. On their own k-mesh, these sums have 0.32 states per eV and atom at the Fermi level.", "The resistivity times λ is 19.5 × 10⁻¹⁶ Ω m² along b, 22.9 along c and 34.0 along a, with a harmonic mean of 24.1."]}, "run_times": {"this_property": ["r²SCAN single point with band energies, 5 runs (12 atoms, 224 k-points): from 19 s (bands at 81 k-points) to 31 s (bands at 320 k-points) on 16 vCPUs (Intel Xeon), summing to 2.0 min.", "BoltzTraP2, band interpolation and Boltzmann transport, 3 runs (12 atoms, 7 bands): from 3 s (81 irreducible k-points) to 3 s (440 irreducible k-points) on 4 vCPUs (AMD EPYC), summing to 9 s.", "Together these used 33 vCPU-minutes."]}}